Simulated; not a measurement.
{"formula": "Ba2Cu2Cd2S5", "space_group": "C2/m", "property": "refractive index and optical absorption", "method": {"name": "r²SCAN by independent particles, moved to HSE06's gap, without excitons, local fields, phonons or spin–orbit coupling", "program": "dft", "known_error": "In our tests on 54 crystals with direct gaps over 1.2 eV, it missed the refractive index measured below the gap by 3% on average, while Abbe numbers were about a quarter too high, and absorption near the edge was often only half the measured."}, "notes": ["The onsets share the error of HSE06's gap. In our tests on 80 compounds of Cu or Ag, HSE06 missed the measured gap by 0.35 eV on average, and was usually too narrow.", "The remaining notes are on the crystal's structure and ground state.", "r²SCAN puts Cu's and Ag's filled d levels too high, so such a compound's gap is typically 0.6 to 1.1 eV too narrow, and can close."], "values": {"refractive_index_at_long_wavelengths": 2.42, "electronic_permittivity": 5.87, "refractive_index_at_589_nm": 2.61, "refractive_index_at_589_nm_by_polarisation": {"nearly perpendicular to the bc plane": 2.51, "at 6° from c": 2.62, "along b": 2.7}, "birefringence_at_long_wavelengths": 0.106, "birefringence_at_589_nm": 0.187, "abbe_number": null, "onset_of_direct_absorption_at_1_per_μm_eV": 2.33, "onset_above_band_gap_eV": 0.14, "onset_of_direct_absorption_at_10_per_μm_eV": 3.56, "direct_absorption_at_589_nm_per_μm": 0, "efficiency_of_an_ideal_solar_cell_0.5_μm_thick_by_direct_absorption_percent": 15.3}, "structure": {"cell": {"a": 14.717, "b": 4.102, "c": 9.204, "beta": 113.58}, "sites": [["Ba", "4i", 0.3298, 0, 0.8038], ["Cu", "4i", 0.3759, 0, 0.4533], ["Cd", "4i", 0.0503, 0, 0.7572], ["S", "2a", 0, 0, 0], ["S", "4i", 0.1285, 0, 0.4409], ["S", "4i", 0.3369, 0, 0.1852]], "relaxed_in": "r²SCAN", "starting_structure": "a calculated one from the Open Quantum Materials Database"}, "ground_state": {"method": "r²SCAN", "program": "dft", "energy_above_hull_meV_per_atom": 9, "magnetic_order": "none"}, "notes_on_the_results": {"notes": ["Every transition is moved up by 0.70 eV, which makes the least direct gap 2.19 eV, as in HSE06. That is also its band gap.", "The transition across r²SCAN's least direct gap, at Γ, is weak: its Kane energy 2|p|²/m is 0.75 eV, as a mean over polarisations. The first transition at that point whose mean Kane energy is 1 eV or more lies 0.13 eV higher.", "Some polarisation reaches 1 per μm at 2.23 eV, and at 2.77 eV all of them do, a spread of 0.54 eV. The first polarisation lies nearly perpendicular to the ab plane and the last at 8° from a, 87° apart.", "Up to 9 eV, the mean ε₂, smoothed, has a peak of 7.6 at 5.7 eV.", "The mean index rises by 0.1676 from 656 to 486 nm, for an Abbe number of 9.6, which doesn't count, since the crystal absorbs at or near those wavelengths.", "Sunlight (AM1.5G) offers 10.7 mA/cm² above the band gap of 2.19 eV, of which a film 500 nm thick on a mirror, with no reflection at its front, absorbs 8.8. With only the radiative loss of a perfect absorber with that gap, a film's efficiency would be 15.3%."]}, "run_times": {"this_property": ["HSE06 single point with band energies (11 atoms, 60 k-points, bands at 6 k-points): 28 s on 16 vCPUs (AMD EPYC).", "r²SCAN single point with independent-particle optics, 2 runs (11 atoms, 60 k-points): 18 s (1 k-point for the optics, 27 empty bands) and 11 min (58 empty bands) on 4 vCPUs (AMD EPYC).", "Together these used 52 vCPU-minutes."]}}